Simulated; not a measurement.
{"formula": "Cs2BeSnSe4", "space_group": "Fddd", "property": "Bader charges", "method": {"name": "r²SCAN+rVV10, with Bader's analysis of the density", "program": "our DFT code", "known_error": "In our tests on over 100 crystals, our DFT code's and VASP's mean charges of an element differed by 0.01 e in the median, and by about 0.3 e at most, in perchlorates, where our DFT code's match a calculation with all the electrons."}, "notes": ["A Bader charge is not an oxidation state: in a salt it's usually smaller, and in an alloy it also counts how the atoms share the space.", "Our own script averages the atoms' charges, and gives any maximum of the density on a bond between two like atoms of a non-metal or metalloid to those atoms.", "The values leave out spin–orbit coupling.", "The remaining notes are on the crystal's structure and ground state.", "The gap in r²SCAN+rVV10 is typically 20 to 30% too narrow, by our tests."], "structure": {"origin_choice": 2, "cell": {"a": 6.109, "b": 13.964, "c": 24.954}, "sites": [["Cs", "16g", 0.125, 0.125, 0.4455], ["Be", "8a", 0.125, 0.125, 0.125], ["Sn", "8b", 0.125, 0.125, 0.625], ["Se", "32h", 0.0998, 0.2833, 0.3209]], "relaxed_in": "r²SCAN+rVV10", "starting_structure": "a calculated one from the Alexandria database"}, "values": {"mean_charges_e": {"Cs": 0.82, "Be": 1.63, "Sn": 1.25, "Se": -1.13}, "mean_basin_volumes_Å3": {"Cs": 39.9, "Be": 2.5, "Sn": 20.1, "Se": 40.9}}, "ground_state": {"method": "r²SCAN+rVV10", "program": "our DFT code", "energy_above_hull_meV_per_atom": 28, "magnetic_order": "none"}, "run_times": {"this_property": ["Our DFT code, r²SCAN+rVV10 single point with Bader charges (16 atoms, 80 k-points): 10 s on 16 vCPUs (AMD EPYC)."]}}